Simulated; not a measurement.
{"conductor": "NiSi2 (fluorite)", "boundary": "Σ21 (4-21)[11-2] symmetric tilt boundary", "disorientation_deg": 44.4, "series": ["The resistance of grain boundaries in NiSi2 (fluorite): symmetric tilt about [11-2]", "The resistance of the Σ21 (4-21)[11-2] symmetric tilt boundary in cubic conductors"], "method": "Landauer transmission at zero bias between two semi-infinite perfect crystals, from plane-wave PAW DFT in our DFT code, in r²SCAN, PBEsol and LAK (the meta-GGA of Lebeda, Aschebrock and Kümmel), all on one structure. The junction's potential comes from a slab of 276 atoms, with about 15 Å or more of each crystal, k-points that span 57 Å or more, Fermi–Dirac occupations at 300 K and no search for lower electronic states. Each crystal's potential comes from a bulk run of its own. The plane waves fade out smoothly around 480 eV in r²SCAN, 360 eV in PBEsol and 570 eV in LAK. The conductance per area, G, is averaged over the electrons' energies at 300 K, with the atoms at rest, and is summed over 882 inequivalent k-points in r²SCAN, which the program refined. With G₁ and G₂ the perfect crystals' ballistic conductances, the specific resistance is 1/G − (1/G₁ + 1/G₂)/2, a formula that takes the arriving electrons' directions to be randomised. 1 fΩ m² is 10⁻¹⁵ Ω m². In r²SCAN, PBEsol and LAK we left out the program's second self-consistent run, at 300 K and on refined k-points.", "structure_found_by": "The clean boundary is flat, ordered and at 0 K. 990 trials on interatomic potentials, ranked by the learned potential PET-MAD, proposed its forms, at the crystal's own composition. r²SCAN relaxed the best in a periodic bicrystal, whose boundaries are about 13 Å apart, and this is the lowest that ended soundly, or the simplest that ties with it. It was then set between two perfect crystals at r²SCAN's lattice, which were held at the offset of that bicrystal's grains, and r²SCAN relaxed the 24 Å between them again, in a slab with about 7 Å or more of each.", "tests": "On 15 ordered grain boundaries in 11 conductors, 25 Å of each crystal in the slab changed the resistance by at most 0.5%. Relaxing a region about 10 Å thicker around each of those boundaries changed its resistance by at most 2%. As a second code, SIESTA with TBtrans repeated 200 of our smaller ordered boundaries in PBEsol, on the same structures and by the same formula. Of those, 95 had a guest, and 183 were drawn at random. It gave no result on 2 more. Our DFT code's whole resistance differed from SIESTA's by a median 1.3%, and by at most 20%.", "lab_check": "We found no usable measurement of the resistance of a boundary or fault in such a compound. On elemental metals' clean boundaries this method missed its lab check, as in earlier studies, since real polycrystals resisted up to several times as much.", "results": {"r²SCAN": {"specific_resistance_fOhm_m2": 3.38, "conductance_per_fOhm_m2": 0.1918, "perfect_crystal's_ballistic_conductance_per_fOhm_m2": 0.544, "percent_of_channels_reflected": 64.7, "program's_estimate_of_the_k_sum's_error_in_the_conductance_percent": 0.8}, "PBEsol": {"specific_resistance_fOhm_m2": 2.84, "conductance_per_fOhm_m2": 0.2195, "perfect_crystal's_ballistic_conductance_per_fOhm_m2": 0.582, "percent_of_channels_reflected": 62.3, "program's_estimate_of_the_k_sum's_error_in_the_conductance_percent": 0.9}, "LAK": {"specific_resistance_fOhm_m2": 3.79, "conductance_per_fOhm_m2": 0.1753, "perfect_crystal's_ballistic_conductance_per_fOhm_m2": 0.524, "percent_of_channels_reflected": 66.5, "program's_estimate_of_the_k_sum's_error_in_the_conductance_percent": 0.8}}, "range_across_methods_as_percent_of_their_mean": 28.7, "resistivity_that_one_such_boundary_across_a_line_every_10_nm_would_add_uOhm_cm": {"r²SCAN": 33.8, "PBEsol": 28.4, "LAK": 37.9}, "copper_calculated_likewise": {"boundary": "Σ5 (210)[001] symmetric tilt boundary", "specific_resistance_fOhm_m2": {"r²SCAN": 0.142, "PBEsol": 0.14, "LAK": 0.146}, "this_boundary's_over_that": {"r²SCAN": 24, "PBEsol": 20, "LAK": 26}}, "the_boundary": {"about": "In r²SCAN, for the clean boundary in the periodic bicrystal. A bond joins unlike atoms within 2.92 Å. An atom is disturbed if its neighbours lie, as a root mean square, over a tenth of the shortest bond from their places in either grain.", "lattice_constants_A": [5.386, 5.386, 5.386], "energy_J_m2": 1.07, "excess_volume_A3_per_A2": 0.26, "repeat's_area_A2": 66.5, "the_boundary's_plane_is": "no mirror or glide plane", "disturbed_atoms_per_nm2": 52.7, "net_bonds_missing_per_nm2": 7.5, "shortest_distances_A": {"bicrystal": {"Ni–Ni": 2.41, "Ni–Si": 2.21, "Si–Si": 2.44}, "bulk": {"Ni–Ni": 3.81, "Ni–Si": 2.33, "Si–Si": 2.69}}}, "its_electrons": {"method": "r²SCAN", "percent_reflected_at_0.15_eV_below_the_Fermi_level_at_it_and_0.15_eV_above": [62, 65, 66], "least_and_most_Bader_charge_e": {"between_the_crystals": {"Ni": [-1.04, -0.49], "Si": [0.18, 0.61]}, "in_the_lower_crystal": {"Si": 0.49, "Ni": -1.0}}}, "structure": {"repeat_in_the_plane_A": [[6.5966, 0.0, 0.0], [0.0, 10.0765, 0.0]], "lower_crystal": {"fills_the_heights_below_A": 0.523, "vectors_A": [[-6.5966, 0.0, 0.0], [0.0, -10.0765, 0.0], [1.0994, -3.5987, 0.5877]], "atoms_A": [["Ni", 2.416, 3.696, 5.371], ["Si", 2.416, 5.855, 6.253], ["Si", 2.416, 10.174, 8.016]]}, "atoms_between_A": [["Ni", 0.212, 2.255, 0.668], ["Si", 2.406, 2.968, 0.953], ["Si", 5.704, 8.01, 0.966], ["Ni", 1.308, 8.725, 1.275], ["Si", 3.51, 9.449, 1.551], ["Si", 0.206, 4.412, 1.544], ["Ni", 2.405, 5.128, 1.831], ["Si", 4.601, 5.857, 2.131], ["Si", 1.304, 0.814, 2.132], ["Ni", 3.499, 1.533, 2.432], ["Si", 5.699, 2.25, 2.713], ["Si", 2.404, 7.277, 2.742], ["Ni", 4.602, 8.007, 3.033], ["Si", 0.21, 8.718, 3.332], ["Si", 3.493, 3.693, 3.305], ["Ni", 5.688, 4.407, 3.584], ["Si", 1.29, 5.125, 3.88], ["Si", 4.599, 0.092, 3.899], ["Ni", 0.2, 0.821, 4.184], ["Si", 2.398, 1.526, 4.484], ["Si", 5.695, 6.551, 4.496], ["Ni", 1.305, 7.252, 4.81], ["Si", 3.501, 7.999, 5.096], ["Si", 0.179, 2.981, 5.065], ["Ni", 2.375, 3.695, 5.341], ["Si", 4.572, 4.413, 5.632], ["Si", 1.313, 9.436, 5.62], ["Ni", 3.503, 0.094, 5.965], ["Si", 5.694, 0.813, 6.235], ["Si", 2.387, 5.818, 6.315], ["Ni", 4.594, 6.542, 6.55], ["Si", 3.453, 2.265, 6.82], ["Si", 0.202, 7.245, 6.869], ["Ni", 5.642, 2.991, 7.094], ["Si", 1.248, 3.688, 7.394], ["Si", 4.619, 8.704, 7.416], ["Ni", 0.226, 9.43, 7.641], ["Si", 2.393, 0.082, 8.003], ["Si", 5.647, 5.122, 8.079], ["Ni", 1.271, 5.785, 8.393], ["Si", 0.137, 1.505, 8.527], ["Si", 3.487, 6.525, 8.646], ["Ni", 2.313, 2.275, 8.85], ["Si", 4.511, 3.003, 9.126], ["Si", 1.325, 8.015, 9.137], ["Ni", 3.534, 8.683, 9.437], ["Si", 5.703, 9.42, 9.724], ["Si", 2.311, 4.348, 10.001], ["Ni", 4.518, 5.137, 10.174], ["Si", 3.368, 0.767, 10.282], ["Si", 0.189, 5.787, 10.459], ["Ni", 5.557, 1.482, 10.484], ["Si", 1.133, 2.221, 10.878], ["Ni", 0.25, 8.031, 11.09], ["Si", 4.622, 7.319, 11.129], ["Si", 5.693, 3.62, 11.439], ["Si", 2.427, 8.739, 11.498], ["Ni", 2.148, 0.768, 12.231], ["Ni", 1.089, 4.257, 12.28], ["Si", 6.489, 0.025, 12.252], ["Si", 3.531, 4.339, 12.334], ["Si", 4.182, 1.915, 12.33], ["Si", 1.322, 6.636, 12.558], ["Ni", 5.988, 7.716, 13.334], ["Si", 3.639, 7.099, 13.427], ["Si", 0.893, 2.098, 13.624], ["Ni", 5.39, 1.207, 14.04], ["Si", 6.309, 5.526, 14.091], ["Si", 3.098, 0.565, 14.264], ["Ni", 4.101, 4.958, 14.459], ["Si", 1.928, 4.175, 14.626], ["Si", 5.142, 9.167, 14.804], ["Ni", 2.934, 8.508, 15.162], ["Si", 0.723, 7.787, 15.246], ["Si", 4.222, 2.767, 15.294], ["Ni", 2.009, 2.077, 15.697], ["Si", 3.019, 6.352, 15.911], ["Si", 6.413, 1.3, 16.006], ["Ni", 0.824, 5.6, 16.175], ["Si", 5.214, 4.914, 16.47], ["Si", 1.89, 9.964, 16.533], ["Ni", 6.3, 9.213, 16.887], ["Si", 4.109, 8.505, 17.11], ["Si", 0.87, 3.487, 17.106], ["Ni", 5.282, 2.772, 17.427], ["Si", 6.347, 7.049, 17.643], ["Si", 3.092, 2.061, 17.695], ["Ni", 4.15, 6.346, 17.998], ["Si", 1.946, 5.625, 18.221], ["Si", 5.229, 0.607, 18.285], ["Ni", 3.029, 9.977, 18.583], ["Si", 0.845, 9.227, 18.879], ["Si", 4.168, 4.201, 18.868], ["Ni", 1.975, 3.491, 19.173], ["Si", 6.375, 2.772, 19.456], ["Si", 3.054, 7.803, 19.436], ["Ni", 0.863, 7.055, 19.719], ["Si", 5.261, 6.356, 20.029], ["Si", 1.949, 1.333, 20.04], ["Ni", 6.346, 0.613, 20.335], ["Si", 4.151, 9.968, 20.623], ["Si", 0.868, 4.921, 20.626], ["Ni", 5.271, 4.202, 20.929], ["Si", 3.072, 3.492, 21.215], ["Si", 6.363, 8.516, 21.19], ["Ni", 4.163, 7.806, 21.493], ["Si", 1.965, 7.078, 21.783], ["Si", 5.259, 2.048, 21.805], ["Ni", 3.057, 1.334, 22.091], ["Si", 0.863, 0.614, 22.383], ["Si", 4.17, 5.65, 22.381], ["Ni", 1.972, 4.928, 22.683], ["Si", 6.372, 4.212, 22.973], ["Si", 3.073, 9.249, 22.966], ["Ni", 0.87, 8.528, 23.246], ["Si", 5.268, 7.814, 23.551], ["Si", 1.972, 2.774, 23.563], ["Ni", 6.369, 2.054, 23.852], ["Si", 4.169, 1.337, 24.143], ["Si", 0.877, 6.377, 24.144], ["Ni", 5.274, 5.656, 24.43], ["Si", 3.076, 4.937, 24.734], ["Si", 6.377, 9.97, 24.732]], "upper_crystal": {"fills_the_heights_above_A": 24.874, "vectors_A": [[6.5966, 0.0, 0.0], [0.0, 10.0765, 0.0], [-1.0994, 3.5987, 0.5877]], "atoms_A": [["Ni", 4.181, 6.38, 17.969], ["Si", 4.181, 4.221, 18.85], ["Si", 4.181, -0.097, 20.613]]}}, "run_times": ["r²SCAN relaxation between two leads, in our DFT code (195 atoms): 238 s on 32 vCPUs (AMD EPYC).", "r²SCAN transmission in our DFT code (276 atoms): 473 s on one H100.", "PBEsol transmission in our DFT code (276 atoms): 360 s on one H100.", "LAK transmission in our DFT code (276 atoms): 672 s on one H100."]}